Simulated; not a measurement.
{"series": "Core levels after a step on α-cristobalite SiO₂(101) with 4.9 single silanols per nm²: first AlMe₃ monomer binds at O–H and loses Me as CH₄; and in this step HY replaces the grafted group's Me with Y, releasing CH₄", "what_changes": "the molecule HY", "about": "These values are gathered from the members' own records, and the series may have further members that aren't given here. A pair of members is compared in the methods that have both. The methods disagree on it if two put it in opposite orders, each by more than any stated margin, and it's otherwise too close to tell if one is within that margin. Signs are counted likewise. A percentage is null where the mean size is within the margin. Agreement between methods doesn't show that they're right.", "quantities": [{"quantity": "Al 2p3/2 binding energy from the clean face's vacuum level, in eV", "methods_and_checks": ["Plane-wave PAW DFT in VASP 6.6.1, as the difference of total energies with and without a core hole, corrected on a surface for the hole's periodic images. Each functional takes the same structure, which r²SCAN+rVV10 in our DFT code relaxed, mostly from a learned potential's proposal. Each element's binding energies are tied to one measured line, so the functionals' agreement on their size shows little, and it's their changes between members that test them. The runs have a frozen core, and on our test molecules r²SCAN's 2p shifts of Al, Si, P and S were on average 6 to 7% larger than all-electron PySCF's, by up to 0.6 eV, and some metals' were off by as large a share or more. A small shift whose initial- and final-state parts nearly cancel can be off by a larger one. A member with unlike atoms of an element gives the sort that its note names. Unless the quantity names an element, that atom can be of another element from one member to the next, as the one that binds comes first. Outside metals each face has its own zero, its vacuum level, so a change of binding energy between faces includes that of their potentials, and spectra wouldn't show it as it stands. Members can differ in their site and coverage, and their own records have the known errors."], "members": [{"member": "H₂O", "note": "2p3/2 of Al in CH4AlO, bonded to O and C, and to 2 O of the surface; its sort is unchecked against measurements", "r²SCAN": 79.66, "HSE06": 79.63, "PBEsol": 79.51}, {"member": "NH₃", "note": "2p3/2 of Al in CH5AlN, bonded to N and C, and to 2 O of the surface; its sort is unchecked against measurements", "r²SCAN": 79.49, "HSE06": 79.46, "PBEsol": 79.35}, {"member": "N₂H₄", "note": "2p3/2 of Al in CH6AlN2, bonded to N and C, and to 2 O of the surface; its own record has a doubt; its sort is unchecked against measurements", "r²SCAN": 79.6, "HSE06": 79.57, "PBEsol": 79.45}], "agreement": {"margin": 0.1, "all methods": {"on_each_member's_sign": {"agree": 3, "disagree": 0}, "on_each_pair's_order": {"agree": 1, "disagree": 0, "too_close_to_tell": 2}}, "HSE06 against r²SCAN": {"on_each_member's_sign": {"agree": 3, "disagree": 0}, "on_each_pair's_order": {"agree": 2, "disagree": 0, "too_close_to_tell": 1}, "mean_difference": -0.03, "mean_absolute_difference_as_percent_of_the_mean_size": 0.0, "mean_absolute_difference_in_changes_between_members_as_percent_of_their_mean_size": 0.0}, "PBEsol against r²SCAN": {"on_each_member's_sign": {"agree": 3, "disagree": 0}, "on_each_pair's_order": {"agree": 1, "disagree": 0, "too_close_to_tell": 2}, "mean_difference": -0.147, "mean_absolute_difference_as_percent_of_the_mean_size": 0.2, "mean_absolute_difference_in_changes_between_members_as_percent_of_their_mean_size": 5.9}}}, {"quantity": "C 1s binding energy from the clean face's vacuum level, in eV", "methods_and_checks": ["Plane-wave PAW DFT in VASP 6.6.1, as the difference of total energies with and without a core hole, corrected on a surface for the hole's periodic images. Each functional takes the same structure, which r²SCAN+rVV10 in our DFT code relaxed, mostly from a learned potential's proposal. Each element's binding energies are tied to one measured line, so the functionals' agreement on their size shows little, and it's their changes between members that test them. The runs have a frozen core, and on our test molecules r²SCAN's 2p shifts of Al, Si, P and S were on average 6 to 7% larger than all-electron PySCF's, by up to 0.6 eV, and some metals' were off by as large a share or more. A small shift whose initial- and final-state parts nearly cancel can be off by a larger one. A member with unlike atoms of an element gives the sort that its note names. Unless the quantity names an element, that atom can be of another element from one member to the next, as the one that binds comes first. Outside metals each face has its own zero, its vacuum level, so a change of binding energy between faces includes that of their potentials, and spectra wouldn't show it as it stands. Members can differ in their site and coverage, and their own records have the known errors."], "members": [{"member": "H₂O", "note": "1s of C in CH4AlO, bonded to 3 H and Al; its sort is unchecked against measurements", "r²SCAN": 289.11, "HSE06": 289.16, "PBEsol": 289.21}, {"member": "NH₃", "note": "1s of C in CH5AlN, bonded to 3 H and Al; its sort is unchecked against measurements", "r²SCAN": 289.04, "HSE06": 289.09, "PBEsol": 289.13}, {"member": "N₂H₄", "note": "1s of C in CH6AlN2, bonded to 3 H and Al; its own record has a doubt; its sort is unchecked against measurements", "r²SCAN": 289.32, "HSE06": 289.38, "PBEsol": 289.41}], "agreement": {"margin": 0.1, "all methods": {"on_each_member's_sign": {"agree": 3, "disagree": 0}, "on_each_pair's_order": {"agree": 2, "disagree": 0, "too_close_to_tell": 1}}, "HSE06 against r²SCAN": {"on_each_member's_sign": {"agree": 3, "disagree": 0}, "on_each_pair's_order": {"agree": 2, "disagree": 0, "too_close_to_tell": 1}, "mean_difference": 0.0533, "mean_absolute_difference_as_percent_of_the_mean_size": 0.0, "mean_absolute_difference_in_changes_between_members_as_percent_of_their_mean_size": 3.6}, "PBEsol against r²SCAN": {"on_each_member's_sign": {"agree": 3, "disagree": 0}, "on_each_pair's_order": {"agree": 2, "disagree": 0, "too_close_to_tell": 1}, "mean_difference": 0.0933, "mean_absolute_difference_as_percent_of_the_mean_size": 0.0, "mean_absolute_difference_in_changes_between_members_as_percent_of_their_mean_size": 3.6}}}, {"quantity": "shift from the substrate's own line, of a surface atom that the species has changed, in eV", "methods_and_checks": ["Plane-wave PAW DFT in VASP 6.6.1, as the difference of total energies with and without a core hole, corrected on a surface for the hole's periodic images. Each functional takes the same structure, which r²SCAN+rVV10 in our DFT code relaxed, mostly from a learned potential's proposal. Each element's binding energies are tied to one measured line, so the functionals' agreement on their size shows little, and it's their changes between members that test them. The runs have a frozen core, and on our test molecules r²SCAN's 2p shifts of Al, Si, P and S were on average 6 to 7% larger than all-electron PySCF's, by up to 0.6 eV, and some metals' were off by as large a share or more. A small shift whose initial- and final-state parts nearly cancel can be off by a larger one. A member with unlike atoms of an element gives the sort that its note names. Unless the quantity names an element, that atom can be of another element from one member to the next, as the one that binds comes first. Outside metals each face has its own zero, its vacuum level, so a change of binding energy between faces includes that of their potentials, and spectra wouldn't show it as it stands. Members can differ in their site and coverage, and their own records have the known errors."], "members": [{"member": "H₂O", "note": "1s of surface O bonded to Si, and to Al of the species; its sort is unchecked against measurements", "r²SCAN": -1.18, "HSE06": -1.21, "PBEsol": -1.13}, {"member": "NH₃", "note": "1s of surface O bonded to Si, and to Al of the species; its sort is unchecked against measurements", "r²SCAN": -1.26, "HSE06": -1.29, "PBEsol": -1.21}, {"member": "N₂H₄", "note": "1s of surface O bonded to Si, and to Al of the species; its own record has a doubt; its sort is unchecked against measurements", "r²SCAN": -1.13, "HSE06": -1.15, "PBEsol": -1.09}], "agreement": {"margin": 0.1, "all methods": {"on_each_member's_sign": {"agree": 3, "disagree": 0}, "on_each_pair's_order": {"agree": 1, "disagree": 0, "too_close_to_tell": 2}}, "HSE06 against r²SCAN": {"on_each_member's_sign": {"agree": 3, "disagree": 0}, "on_each_pair's_order": {"agree": 1, "disagree": 0, "too_close_to_tell": 2}, "mean_difference": -0.0267, "mean_absolute_difference_as_percent_of_the_mean_size": 2.2, "mean_absolute_difference_in_changes_between_members_as_percent_of_their_mean_size": null}, "PBEsol against r²SCAN": {"on_each_member's_sign": {"agree": 3, "disagree": 0}, "on_each_pair's_order": {"agree": 1, "disagree": 0, "too_close_to_tell": 2}, "mean_difference": 0.0467, "mean_absolute_difference_as_percent_of_the_mean_size": 3.9, "mean_absolute_difference_in_changes_between_members_as_percent_of_their_mean_size": null}}}, {"quantity": "N 1s binding energy from the clean face's vacuum level, in eV", "methods_and_checks": ["Plane-wave PAW DFT in VASP 6.6.1, as the difference of total energies with and without a core hole, corrected on a surface for the hole's periodic images. Each functional takes the same structure, which r²SCAN+rVV10 in our DFT code relaxed, mostly from a learned potential's proposal. Each element's binding energies are tied to one measured line, so the functionals' agreement on their size shows little, and it's their changes between members that test them. The runs have a frozen core, and on our test molecules r²SCAN's 2p shifts of Al, Si, P and S were on average 6 to 7% larger than all-electron PySCF's, by up to 0.6 eV, and some metals' were off by as large a share or more. A small shift whose initial- and final-state parts nearly cancel can be off by a larger one. A member with unlike atoms of an element gives the sort that its note names. Unless the quantity names an element, that atom can be of another element from one member to the next, as the one that binds comes first. Outside metals each face has its own zero, its vacuum level, so a change of binding energy between faces includes that of their potentials, and spectra wouldn't show it as it stands. Members can differ in their site and coverage, and their own records have the known errors."], "members": [{"member": "NH₃", "note": "1s of N in CH5AlN, bonded to 2 H and Al; its sort is unchecked against measurements", "r²SCAN": 403.96, "HSE06": 403.97, "PBEsol": 404.01}, {"member": "N₂H₄", "note": "1s of N in CH6AlN2, bonded to 2 H and N, and to Si of the surface; its own record has a doubt; its sort is unchecked against measurements", "r²SCAN": 407.13, "HSE06": 407.18, "PBEsol": 407.14}], "agreement": {"margin": 0.1, "all methods": {"on_each_member's_sign": {"agree": 2, "disagree": 0}, "on_each_pair's_order": {"agree": 1, "disagree": 0}}, "HSE06 against r²SCAN": {"on_each_member's_sign": {"agree": 2, "disagree": 0}, "on_each_pair's_order": {"agree": 1, "disagree": 0}, "mean_difference": 0.03, "mean_absolute_difference_as_percent_of_the_mean_size": 0.0, "mean_absolute_difference_in_changes_between_members_as_percent_of_their_mean_size": 1.3}, "PBEsol against r²SCAN": {"on_each_member's_sign": {"agree": 2, "disagree": 0}, "on_each_pair's_order": {"agree": 1, "disagree": 0}, "mean_difference": 0.03, "mean_absolute_difference_as_percent_of_the_mean_size": 0.0, "mean_absolute_difference_in_changes_between_members_as_percent_of_their_mean_size": 1.3}}}]}